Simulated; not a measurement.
{"formula": "YMgZnAl", "space_group": "F-43m", "property": "orbital make-up of the electronic states", "method": {"name": "r²SCAN, with Löwdin's projections of the states", "program": "our DFT code", "known_error": "In our tests on 61 crystals, our DFT code and VASP agreed within 0.05 eV on a centre and 1 point on a share nine times in ten, but another choice of orbitals often changes a share by 10 to 60% of itself, and typically moves a centre by 0.1 eV, or by 0.3 for an early metal's d and 0.7 for a metal's p."}, "notes": ["Our DFT code projects the states on free atoms' orbitals, made orthogonal by Löwdin's method, and our own script averages over energy, so counts and shares are approximate.", "A shell's centre is the mean energy of the middle 80% of its filled states, over all its element's atoms, and its marks are the means around their 10% and 90% points. Its count includes its share of the bonds, so a formally empty shell has one too.", "In our tests against measurement (in arXiv:1505.05245 and arXiv:2007.11150), r²SCAN put the d states of Zn and Cd 1.6 to 3.2 eV too high.", "Energies are from the Fermi level, and states are counted down to −17 eV. A shell may have gaps between its marks, so its centre is a mean and needn't be a level. Weight in a distant band can pull a mark far out, and the centre too.", "Densities of states are of both spins, and are converged to about 5%, except beside narrow peaks and in dips. Those at the Fermi level are averaged over about 0.1 eV, so beside a steep edge they take in its tail.", "The rest of the states lies in shells that aren't named, such as most elements' outer s, or in no orbital, as between the atoms. Most metals' empty p shells aren't projected on, so their neighbours' counts and shares take in part of that weight.", "The d shell of Y is wide enough to take in part of the neighbours' states, so its weight in the filled states and at the Fermi level can be too high."], "values": {"filled_shells": {"Y 4d": {"electrons_per_atom": 2.8, "centre_eV": -2.52, "lower_mark_eV": -5.3, "upper_mark_eV": -0.6}, "Zn 3d": {"electrons_per_atom": 10.0, "centre_eV": -7.78, "lower_mark_eV": -7.8, "upper_mark_eV": -7.7}, "Al 3p": {"electrons_per_atom": 2.9, "centre_eV": -2.58, "lower_mark_eV": -5.5, "upper_mark_eV": -0.9}}, "states_at_the_fermi_level_per_eV_per_atom": 0.23, "mean_states_per_eV_per_atom_in_ranges_from_the_fermi_level": {"−1.5 to 0 eV": 0.29, "−0.3 to 0 eV": 0.18, "0 to 0.3 eV": 0.31, "0 to 1.5 eV": 0.55}, "shares_at_the_fermi_level_percent": {"Y 4d": 47, "Al 3p": 19, "Zn 3d": 1, "the rest": 33}, "states_at_the_fermi_level_per_eV_per_atom_of_its_element": {"Y 4d": 0.43, "Zn 3d": 0.005, "Al 3p": 0.18}}, "structure": {"cell": {"a": 6.881}, "sites": [["Y", "4a", 0, 0, 0], ["Mg", "4b", 0.5, 0.5, 0.5], ["Zn", "4c", 0.25, 0.25, 0.25], ["Al", "4d", 0.75, 0.75, 0.75]], "relaxed_in": "r²SCAN", "starting_structure": "a calculated one from the Alexandria database"}, "ground_state": {"method": "r²SCAN", "program": "our DFT code", "energy_above_hull_meV_per_atom": 108, "magnetic_order": "none"}, "notes_on_the_results": {"notes": ["Within 1.5 eV of the Fermi level the density of states, per eV and atom and averaged over about 0.1 eV, is highest (1.17) at the upper end of that range. Within 1.5 eV of the Fermi level it is lowest (0.17) at −0.20 eV."]}, "run_times": {"this_property": ["Our DFT code, r²SCAN single point with density of states (4 atoms, 9×9×9 k-mesh, 17×17×17 k-mesh for the density of states): 21 s on 4 vCPUs (Intel Xeon)."]}}